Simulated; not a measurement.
{"material": "amorphous Ge₄₃Sb₁₈Te₃₉", "family": "selector and phase-change alloys", "design": {"base": "Ge", "second": "Sb", "second_percent": 18, "third": "Te", "third_percent": 39, "fourth": null, "fourth_percent": 0}, "nominal_atomic_percent": {"Ge": 43.0, "Sb": 18.0, "Te": 39.0}, "method": "One cell of this glass, which learned potentials quenched from the melt and DFT then relaxed. One cell's values scatter about the glass's. The melts were cooled under a load, which was chosen to bring six trial glasses near their measured densities. So fast a quench leaves more disorder than a real glass has, and the composition may really crystallise or unmix. VASP then calculated the cells in r²SCAN+rVV10 at one k-point, without spin. A cell counts as relaxed if no force is over 0.15 eV/Å. A learned potential proposes how the ions follow a strain or a field, and directions in which it slides are pinned. That can leave one cell's modulus a fifth too high. The moduli are Voigt's averages, an upper bound. Neighbours are counted within 0.4 Å of the sum of their covalent radii but not across four-membered rings, and their means are over the atoms. The mean bond length averages each kind of bond's median. The formation energy is from the elements' crystals and molecules, whose runs had their own cutoff and k-meshes, with no correction. The electrons' responses are plain r²SCAN's. The spectrum is of independent electrons on a finer mesh, with the empty bands raised by HSE06's shift. Tauc's line is fitted where α is 100,000 to 400,000 per cm. The index is at 1550 nm, from that spectrum alone. The index leaves out the defects' absorption, below the Tauc gap or under 0.25 eV in r²SCAN. A nearly gapless cell's index can be a fifth from the others'.", "check_against_measurements": {"summary": "Against measurements on chalcogenide films and glasses, this method's mean error, and its root-mean-square error in a change, were: density 3% low and 4% (32 cases, and 1 with no value); Young's modulus 14% low and 20% (32 cases); index 7% high and 11% (18 cases); dielectric constant κ 4% high and 24% (8 cases, and 2 with no value); Tauc gap 22% low and 29% (27 cases). Over amorphous materials of all sorts, they were 1% high and 2% for 50 bond lengths, and 1% high and 13% for 53 coordination numbers. Between like materials the Tauc gap did no better than predicting no change. There were too few cases to judge dielectric constant κ. No formation energy or thermal conductivity was compared.", "properties": {"density": {"bar": "met", "least_change_taken_as_resolved": "10%"}, "Young's modulus": {"bar": "missed, with an error in a change of 20%, against a bar of 13% and 44% for predicting no change", "least_change_taken_as_resolved": "22%"}, "refractive index": {"bar": "missed, with an error in a change of 11%, against a bar of 3.5% and 22% for predicting no change", "least_change_taken_as_resolved": "13%"}, "mean bond length": {"bar": "missed, with an error in a change of 2.7% among films, against a bar of 2% and 22% for predicting no change", "least_change_taken_as_resolved": "4%"}, "mean coordination number": {"bar": "missed, with an error in a change of 13% (15% among films), against a bar of 10% and 69% for predicting no change", "least_change_taken_as_resolved": "17%"}}, "failed": {"Tauc gap, between like materials": "an error in a change of 29%, against a bar of 9% and 24% for predicting no change"}}, "atoms_in_the_cell": {"Ge": 43, "Sb": 18, "Te": 39}, "density_g_per_cm3": 5.661, "youngs_modulus_gpa": 31.354, "mean_coordination": 3.1, "mean_bond_length_angstrom": 2.724, "formation_energy_ev_per_atom": 0.085, "refractive_index": 5.219, "tauc_gap_ev": 0.412, "bulk_modulus_gpa": 24.7, "shear_modulus_gpa": 12.167, "hse06_gap_between_levels_at_gamma_ev": 0.579, "failures": ["It gave no response to a field. The electrons didn't reach self-consistency."], "structure_from_the_learned_potential": {"cubic_cell_side_angstrom": 14.417, "positions_angstrom": {"Ge": [[7.465, 7.586, 4.72], [6.456, 10.722, 5.61], [7.403, 13.77, 2.673], [4.605, 3.581, 7.324], [7.292, 2.962, 4.765], [5.645, 8.092, 3.034], [9.196, 11.251, 9.817], [4.69, 3.2, 11.335], [8.905, 7.922, 8.332], [10.244, 12.626, 5.628], [6.934, 8.594, 6.905], [6.448, 5.004, 11.667], [10.663, 10.172, 5.856], [12.86, 3.807, 2.522], [10.162, 7.219, 14.083], [6.739, 5.343, 5.284], [2.046, 5.749, 9.682], [12.241, 5.536, 11.553], [8.558, 13.813, 6.999], [9.682, 8.46, 4.386], [3.028, 13.034, 4.396], [4.86, 2.498, 1.671], [13.57, 13.729, 3.848], [2.133, 11.537, 0.583], [9.372, 10.533, 12.182], [6.51, 5.145, 7.832], [3.584, 13.411, 14.058], [0.859, 13.104, 10.711], [12.556, 7.034, 7.643], [1.247, 1.048, 1.836], [8.142, 5.089, 1.757], [7.745, 13.455, 0.154], [14.223, 5.324, 0.924], [2.86, 9.946, 8.452], [9.475, 13.593, 9.272], [2.037, 4.538, 4.342], [13.805, 10.95, 7.478], [0.255, 9.617, 11.227], [11.459, 6.883, 3.792], [7.796, 1.398, 13.638], [13.392, 6.38, 5.302], [9.34, 9.828, 2.382], [0.713, 8.389, 0.635]], "Sb": [[8.612, 7.123, 10.847], [11.885, 0.344, 9.429], [11.047, 8.434, 11.863], [11.528, 2.972, 8.025], [0.175, 2.093, 10.893], [8.837, 2.027, 6.822], [6.592, 10.705, 9.481], [10.288, 3.83, 10.469], [11.329, 11.443, 1.627], [10.135, 12.632, 13.653], [10.907, 9.668, 8.466], [7.558, 2.804, 9.36], [5.614, 13.036, 10.888], [6.958, 9.3, 11.979], [7.939, 0.364, 11.042], [5.821, 11.933, 13.518], [4.333, 7.943, 7.086], [3.888, 8.065, 12.645]], "Te": [[14.255, 10.816, 13.918], [1.919, 11.964, 7.026], [2.095, 4.166, 7.454], [10.046, 5.876, 7.131], [1.041, 7.246, 12.57], [0.516, 0.12, 12.87], [13.609, 4.981, 9.233], [4.124, 9.671, 4.798], [10.2, 13.581, 3.185], [5.123, 5.836, 13.868], [1.161, 7.101, 4.108], [12.903, 1.28, 1.794], [4.932, 6.425, 9.815], [9.383, 4.755, 13.821], [2.649, 11.081, 11.038], [10.355, 4.511, 3.387], [12.468, 13.639, 6.543], [2.225, 3.875, 11.832], [13.026, 9.913, 4.89], [1.382, 0.461, 8.87], [13.231, 3.802, 13.344], [6.06, 13.124, 6.564], [1.179, 11.61, 3.028], [0.634, 8.513, 8.526], [10.892, 1.5, 11.967], [13.03, 11.853, 10.311], [7.726, 2.367, 2.114], [4.454, 14.167, 2.101], [7.048, 11.068, 2.987], [1.33, 0.778, 4.621], [4.817, 1.632, 9.147], [4.734, 5.562, 3.59], [3.469, 9.205, 0.845], [12.113, 7.77, 1.352], [13.664, 3.718, 5.022], [1.935, 3.668, 1.594], [5.082, 1.55, 13.392], [8.026, 8.335, 0.687], [4.866, 2.031, 5.196]]}}, "structure_relaxed_by_dft": {"cubic_cell_side_angstrom": 14.453, "positions_angstrom": {"Ge": [[7.428, 7.5, 4.821], [6.411, 10.617, 5.763], [7.267, 13.755, 2.67], [4.391, 3.433, 7.084], [7.175, 2.714, 4.688], [5.475, 8.161, 3.248], [9.18, 11.147, 10.003], [5.048, 3.372, 11.142], [9.005, 7.692, 8.504], [10.166, 12.464, 5.646], [7.045, 8.44, 7.095], [7.459, 4.928, 12.11], [10.609, 10.043, 6.02], [12.904, 3.89, 2.591], [10.252, 7.193, 14.36], [6.746, 5.132, 5.044], [2.222, 5.743, 9.853], [12.026, 5.534, 11.677], [8.576, 13.7, 7.072], [9.634, 8.426, 4.423], [2.893, 12.98, 4.424], [4.806, 2.434, 1.494], [13.557, 13.779, 3.689], [2.041, 11.539, 0.513], [9.518, 10.514, 12.407], [6.282, 4.985, 7.453], [3.467, 13.474, 13.857], [0.907, 13.384, 10.754], [13.012, 7.652, 7.412], [1.177, 1.033, 1.802], [8.061, 5.031, 1.894], [7.758, 13.457, 0.177], [14.386, 5.641, 1.192], [3.071, 10.174, 7.87], [9.494, 13.463, 9.358], [2.107, 4.482, 4.26], [13.707, 11.331, 7.446], [0.287, 9.589, 10.769], [11.461, 6.865, 3.907], [7.91, 1.288, 13.521], [13.498, 6.34, 5.298], [9.248, 9.878, 2.472], [0.742, 8.386, 0.34]], "Sb": [[8.517, 7.318, 11.104], [11.867, 0.272, 9.433], [11.144, 8.26, 12.079], [11.568, 3.671, 8.163], [0.186, 2.452, 11.19], [8.961, 1.821, 6.532], [6.566, 10.637, 9.685], [10.127, 3.733, 10.692], [11.321, 11.405, 1.731], [10.213, 12.687, 13.837], [10.917, 9.575, 8.657], [7.53, 2.668, 8.984], [5.523, 13.078, 10.861], [6.933, 9.576, 12.366], [7.819, 0.346, 10.893], [5.786, 12.004, 13.555], [4.693, 7.227, 7.425], [4.161, 8.188, 12.606]], "Te": [[14.168, 10.799, 13.853], [1.733, 12.348, 6.978], [1.965, 4.196, 7.438], [9.946, 5.706, 6.974], [1.177, 7.448, 12.229], [0.782, 0.312, 13.023], [13.55, 5.375, 9.375], [3.98, 9.834, 5.042], [10.076, 13.549, 3.235], [5.405, 5.897, 13.798], [1.123, 7.039, 3.867], [12.861, 1.425, 1.704], [4.908, 6.555, 10.165], [9.465, 4.65, 14.031], [2.503, 11.224, 10.826], [10.333, 4.523, 3.4], [12.45, 13.599, 6.388], [2.528, 3.944, 11.94], [13.083, 9.759, 5.183], [1.247, 0.838, 8.979], [13.351, 4.142, 13.51], [6.057, 13.012, 6.792], [1.028, 11.617, 2.987], [1.096, 8.338, 8.28], [11.261, 1.487, 11.955], [12.908, 12.37, 10.576], [7.827, 2.262, 2.158], [4.277, 14.201, 1.921], [6.938, 11.051, 3.063], [1.218, 0.819, 4.587], [4.785, 1.549, 8.939], [4.654, 5.575, 3.454], [3.336, 9.176, 0.937], [12.288, 7.748, 1.526], [13.591, 3.696, 5.157], [2.023, 3.62, 1.485], [5.215, 1.57, 13.231], [8.006, 8.237, 0.822], [4.657, 1.913, 4.901]]}}, "run_times": ["melt and quench on a learned NEP in LAMMPS, and an anneal on PET-MAD-S 1.6, 6 runs (100 atoms): 1,069 to 1,097 s each on 4 vCPUs (AMD EPYC).", "r²SCAN+rVV10 relaxation in VASP, 6 runs (100 atoms): 558 to 2,654 s each on 16 vCPUs (AMD EPYC, Intel Xeon).", "a step, with no result, 4 runs: 93 to 6,677 s each on 16 vCPUs (AMD EPYC).", "r²SCAN+rVV10 elastic constants in VASP, 6 runs (100 atoms): 811 to 1,463 s each on 16 vCPUs (AMD EPYC, Intel Xeon).", "HSE06 levels in VASP, 4 runs (100 atoms): 158 to 303 s each on 16 vCPUs (AMD EPYC, Intel Xeon).", "r²SCAN optical spectrum in VASP, 4 runs (100 atoms): 332 to 912 s each on 16 vCPUs (AMD EPYC, Intel Xeon)."]}